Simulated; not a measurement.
{"formula": "CsIn2NpBr6", "space_group": "R3", "property": "magnetic ground state among collinear orders", "method": {"name": "r²SCAN+U (U = 1 eV on Np)", "program": "dft", "known_error": "Our tests don't give its error for the magnetic order of a compound of Np or Pu, and it can choose the wrong order, or give one to a crystal that really has none."}, "notes": ["The moments are spins alone, and a site's is that within a sphere whose radius is about 0.4 of its atom's shortest bond.", "The values with spin–orbit coupling rest on a further run, with no atom moved and the spins started along c. All the others leave it out. A small change in an actinide's spin doesn't show that the coupling matters little.", "The moments on neptunium are the spins alone, without the orbital moment, which opposes the spin and is usually as large or larger. The real moments on neptunium, and their order, may be quite different, or they may vanish."], "caution": "Some of these results are doubtful; see the notes after them.", "structure": {"cell": {"a": 8.317, "c": 21.296}, "sites": [["Cs", "3a", 0, 0, 0], ["In", "3a", 0, 0, 0.207], ["In", "3a", 0, 0, 0.7219], ["Np", "3a", 0, 0, 0.5216], ["Br", "9b", 0.0585, 0.357, 0.1159], ["Br", "9b", 0.0939, 0.7153, 0.2797]], "relaxed_in": "r²SCAN+U (U = 1 eV on Np)", "starting_structure": "a calculated one from the Alexandria database"}, "values": {"magnetic_order": "ferromagnetic", "kind_of_order_is_decided_in_this_method": false, "net_moment_μB_per_formula_unit": 4.0, "magnetisation_T": 0.11, "site_moments_μB": {"Np": 3.77}, "with_spin_orbit": {"sizes_of_spin_moments_μB": {"Np": 3.65}, "net_spin_moment_μB_per_formula_unit": 3.88}, "without_it_on_the_same_k_points": {"sizes_of_spin_moments_μB": {"Np": 3.77}, "net_spin_moment_μB_per_formula_unit": 4.0}}, "ground_state": {"method": "r²SCAN+U", "program": "dft", "energy_above_hull_meV_per_atom": 50}, "notes_on_the_results": {"notes": ["The magnetic order is undecided, since the lowest states are too close to rank with confidence. One of them has opposed spins and no net moment, and the values are for another. The spins lie 8.3 Å or more apart and hardly couple, so they would be paramagnetic at all but the lowest temperatures.", "This is the lowest state found from four collinear starts. With the full k-points, and relaxed only where that promised a gain, the best other state, in which the share of Np–Np pairs that are opposed is 2/3 at 8.32 Å and 1/3 at 8.57 Å, lies within 0.1 meV per Np of it. The gap depends on the order: in r²SCAN+U and on the same k-points, another state, with opposed spins and no net moment, has a gap that is 0.08 eV wider.", "The electrons with a U may settle in several states, and this is the lowest that a search found in this cell."]}}